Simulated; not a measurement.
{"material": "Ga on SiGe(110)", "family": "semiconductors under one contact", "design": {"semiconductor": "SiGe", "face": "(110)", "contact": "Ga"}, "name": "Ga on SiGe(110)", "semiconductor": "SiGe", "semiconductor_face": "(110)", "contact": "Ga", "contact_structure": "α-gallium", "contact_space_group": "Cmce", "spin": "none, so any magnetic order is left out", "terminating_element": null, "segregated_element": null, "method": "Periodic cells of alternating semiconductor and contact, each with two interfaces and its own orientation of the contact, which takes the strain. The learned potential PET-MAD chose each cell's endings and arrangement. Our DFT code then relaxed all but the semiconductor's middle in r²SCAN (PAW, 480 eV). A barrier joins r²SCAN's Fermi level to the bulk's HSE06 band edges through the electrostatic potential in that middle, with spin–orbit coupling in the valence edge. It and the interface energy are means of the cell's two interfaces. The interface energy is against the bulk semiconductor and the strained contact, whose strain energy is the learned potential's, at the chemical potentials given, and against the pure element for any added atoms. A relaxation has settled once its forces are under 0.12 eV/Å and the next step promises under 0.03 eV, or once they are under 0.35 eV/Å and two steps have gained under 0.03 eV.", "check_against_measurements": {"summary": "The calculated electron barriers were compared with 84 published values, for cleanly laid metals and a few silicides on 16 semiconductors, and their difference between two semiconductors under one contact was 0.42 eV off (root mean square), or 0.38 eV without two partly finished cases. Diamond, SiC, GaN and ZnO were then set aside, as their barriers had been 0.6 to 1.2 eV off in separate checks of changing the contact, and on the other eleven it was 0.30 eV off, against 0.58 eV for predicting none, with barriers that were 0.16 eV too low on average, and nearly 0.4 eV on ZnS, ZnTe and CdTe. The difference between two contacts on one III–V crystal was worse than predicting none, and so was that between two nitrides or other such compounds on Si or Ge. On Ge, counting a later comparison, six of the seven contacts that were calculated under 0.35 eV measure 0.49 to 0.60. The ordered alloys, InAs, GaSb, AlSb, AlP, BP, BAs, BeTe, CdSe, the polar faces of CdS, compound contacts on any of these but Si and Ge, hole barriers, interface energies and the effect of changing the face are unchecked.", "properties": {"electron barrier": {"bar": "missed, with an error in a change of 0.42 eV, against a bar of 0.40 and 1.50 for predicting no change, once two partly finished cases are counted", "least_change_taken_as_resolved": "0.45 eV"}}, "failed": {"a barrier's change between two contacts on one III–V crystal": "an error in a change of 0.22 eV, against a bar of 0.40 and 0.17 for predicting no change", "a barrier's change between two nitrides or other such compounds on Si or Ge": "an error in a change of 0.36 eV, against a bar of 0.40 and 0.26 for predicting no change"}}, "notes": ["every interface is clean and at 0 K; the search lets the outer 3 to 4 Å of each crystal mix, which for a reactive metal can take up most or all of the contact, as that may be only 11 Å thick", "the search is short and can miss the lowest arrangement, and the barriers have no image lowering or band bending", "VASP supplied the band edges' small steps from the k-mesh to the true extrema, and the spin–orbit shift", "SiGe is an ordered crystal, which stands for the alloy with equal parts", "the k-mesh is shifted to leave out the zone's centre, so states at a band's very edge aren't sampled; a negative barrier means that the Fermi level lies in the band, and its size is rough"], "electron_barrier_eV": 0.85, "hole_barrier_eV": 0.18, "hse06_band_gap_eV": 1.03, "interface_energy_J_per_m2": 0.81, "values_are": "means over the cells", "cells_without_a_result": 0, "barrier_standard_error_eV": 0.1, "barrier_standard_error_is": "from the 0.14 eV by which such a contact's cells usually scatter", "chemical_potentials_against_the_elements_eV": {"Si": 0.01, "Ge": 0.01, "Ga": 0.0}, "cells": [{"contact_face": "(001)", "contact_strains_percent": [2.2, 0.2], "area_angstrom2": 87.0, "formula": "Ga68Ge52Si52", "electron_barrier_eV": 0.86, "hole_barrier_eV": 0.18, "interface_energy_J_per_m2": 0.8, "k_mesh": [4, 2, 1], "largest_force_eV_per_angstrom": 0.111, "relaxation_settled": true, "thickest_mixed_layer_angstrom": 0.0, "contact_atoms": 68, "contact_atoms_over_3.6_angstrom_from_the_semiconductors": 52, "structure_from_the_learned_potential": {"lattice_angstrom": [[-7.841, 0.0, 0.0], [-3.921, -11.089, 0.0], [0.642, -4.383, 40.796]], "species": ["Ga", "Ga", "Ga", "Ga", "Ga", "Ga", "Ga", "Ga", "Ga", "Ga", "Ga", "Ga", "Ga", "Ga", "Ga", "Ga", "Ga", "Ga", "Ga", "Si", "Si", "Ge", "Si", "Ge", "Si", "Ge", "Ge", "Ge", "Ge", "Ge", "Ge", "Si", "Si", "Si", "Si", "Si", "Si", "Si", "Si", "Ge", "Ge", "Ge", "Ge", "Si", "Si", "Si", "Si", "Ge", "Ge", "Ge", "Ge", "Si", "Si", "Si", "Si", "Ge", "Ge", "Ge", "Ge", "Si", "Si", "Si", "Si", "Ge", "Ge", "Ge", "Ge", "Si", "Si", "Si", "Si", "Ge", "Ge", "Ge", "Ge", "Si", "Si", "Si", "Si", "Ge", "Ge", "Ge", "Ge", "Si", "Si", "Si", "Si", "Ge", "Ge", "Ge", "Ge", "Si", "Si", "Si", "Si", "Ge", "Ge", "Ge", "Ge", "Ge", "Ge", "Ge", "Ge", "Si", "Si", "Si", "Si", "Si", "Si", "Si", "Ge", "Ge", "Si", "Ge", "Ge", "Ge", "Ge", "Ge", "Ge", "Si", "Si", "Si", "Si", "Ga", "Ga", "Ga", "Ga", "Ga", "Ga", "Ga", "Ga", "Ga", "Ga", "Ga", "Ga", "Ga", "Ga", "Ga", "Ga", "Ga", "Ga", "Ga", "Ga", "Ga", "Ga", "Ga", "Ga", "Ga", "Ga", "Ga", "Ga", "Ga", "Ga", "Ga", "Ga", "Ga", "Ga", "Ga", "Ga", "Ga", "Ga", "Ga", "Ga", "Ga", "Ga", "Ga", "Ga", "Ga", "Ga", "Ga", "Ga", "Ga"], "cartesian_positions_angstrom": [[-9.842, -9.814, -16.583], [-9.801, -5.188, -16.259], [-6.025, -3.275, -16.88], [-1.862, -0.04, -15.722], [-6.388, -8.264, -15.955], [-3.876, -7.123, -16.017], [-6.091, -5.684, -15.759], [-3.246, -2.252, -15.404], [-5.751, -1.117, -15.254], [-9.112, -7.625, -15.364], [-8.206, -2.222, -15.251], [-9.67, -9.615, -13.839], [-1.894, -3.882, -13.878], [-3.94, -5.498, -13.923], [-5.905, -3.767, -14.04], [-3.852, -0.192, -13.774], [-7.805, 0.04, -13.857], [-6.019, -9.465, -13.796], [-7.957, -5.699, -13.966], [-9.782, -8.304, -11.804], [-5.869, -8.26, -11.763], [-3.893, -6.892, -11.843], [-5.905, -2.75, -11.818], [-7.858, -1.344, -11.78], [-1.931, -2.786, -11.733], [-7.838, -6.899, -11.787], [-3.894, -1.444, -11.703], [-5.876, -9.69, -9.821], [-9.797, -9.688, -9.828], [-1.943, -4.177, -9.792], [-5.876, -4.164, -9.857], [-3.91, -5.55, -9.844], [-3.918, 0.011, -9.808], [-7.837, 0.017, -9.815], [-7.83, -5.549, -9.814], [-5.874, -2.772, -7.877], [-9.798, -8.313, -7.855], [-1.956, -2.767, -7.846], [-5.875, -8.318, -7.85], [-3.916, -6.924, -7.862], [-3.914, -1.375, -7.846], [-7.833, -1.378, -7.854], [-7.832, -6.93, -7.846], [-7.837, -5.542, -5.883], [-3.918, -5.545, -5.89], [-3.92, 0.002, -5.88], [0.004, -0.002, -5.883], [-9.799, -9.698, -5.887], [-5.875, -9.703, -5.884], [-5.875, -4.15, -5.896], [-1.956, -4.156, -5.884], [-5.881, -2.772, -3.921], [-1.96, -2.772, -3.921], [-5.881, -8.317, -3.921], [-9.802, -8.317, -3.921], [-7.841, -6.931, -3.921], [-3.921, -6.931, -3.921], [-3.921, -1.386, -3.921], [-7.841, -1.386, -3.921], [-3.921, 0.0, -1.96], [0.0, 0.0, -1.96], [-3.921, -5.545, -1.96], [-7.841, -5.545, -1.96], [-5.881, -4.158, -1.96], [-1.96, -4.158, -1.96], [-5.881, -9.703, -1.96], [-9.802, -9.703, -1.96], [-5.881, -8.317, 0.0], [-9.802, -8.317, 0.0], [-1.96, -2.772, 0.0], [-5.881, -2.772, 0.0], [-3.921, -1.386, 0.0], [-7.841, -1.386, 0.0], [-3.921, -6.931, 0.0], [-7.841, -6.931, 0.0], [-3.921, -5.545, 1.96], [-7.841, -5.545, 1.96], [0.0, 0.0, 1.96], [-3.921, 0.0, 1.96], [-5.881, -9.703, 1.96], [-9.802, -9.703, 1.96], [-1.96, -4.158, 1.96], [-5.881, -4.158, 1.96], [-1.96, -2.772, 3.921], [-5.881, -2.772, 3.921], [-9.802, -8.317, 3.921], [-5.881, -8.317, 3.921], [-3.921, -6.931, 3.921], [-7.841, -6.931, 3.921], [-7.841, -1.386, 3.921], [-3.921, -1.386, 3.921], [-0.007, 0.002, 5.875], [-3.924, -0.013, 5.896], [-7.853, -5.548, 5.896], [-3.924, -5.547, 5.881], [-1.966, -4.15, 5.901], [-5.885, -4.165, 5.876], [-9.801, -9.707, 5.888], [-5.891, -9.703, 5.879], [-7.844, -1.391, 7.826], [-3.929, -1.387, 7.875], [-7.856, -6.924, 7.873], [-3.928, -6.941, 7.837], [-9.807, -8.325, 7.858], [-1.966, -2.78, 7.89], [-5.901, -8.319, 7.844], [-5.888, -2.776, 7.832], [-7.845, 0.001, 9.774], [-3.946, -0.021, 9.864], [-7.846, -5.55, 9.862], [-9.811, -9.701, 9.833], [-5.892, -9.729, 9.784], [-3.933, -5.535, 9.784], [-1.968, -4.154, 9.886], [-5.892, -4.17, 9.782], [-7.849, -1.407, 11.688], [-3.997, -1.398, 11.848], [-7.805, -6.968, 11.812], [-3.928, -6.891, 11.739], [-1.994, -2.742, 11.864], [-9.812, -8.272, 11.785], [-5.836, -8.36, 11.748], [-5.936, -2.826, 11.756], [-11.445, -11.378, 13.845], [-4.098, 0.004, 13.926], [-5.823, -9.758, 13.708], [-2.096, -3.525, 14.16], [-9.842, -9.361, 13.932], [-7.56, -6.286, 14.208], [-3.882, -5.492, 13.808], [-6.13, -4.124, 13.794], [-1.926, -1.025, 15.049], [-6.572, -1.98, 15.51], [-9.985, -6.871, 15.192], [-4.271, -3.625, 15.663], [-6.429, -8.148, 15.618], [-4.014, -9.308, 15.68], [-8.06, -4.208, 15.643], [-4.225, -1.12, 16.35], [-4.754, -6.292, 16.145], [-8.847, -8.929, 16.415], [-1.038, -0.246, 17.316], [-2.664, -2.702, 18.113], [-6.253, 0.175, 17.436], [-6.637, -9.282, 18.012], [-2.91, -7.256, 17.788], [-6.848, -5.344, 17.62], [-4.096, -9.241, 18.853], [-8.284, -7.138, 18.627], [-4.154, -4.792, 18.22], [-7.918, -2.677, 17.796], [-3.75, -0.365, 18.842], [-2.126, -1.552, 20.686], [-9.844, -10.372, 20.053], [-6.374, -7.942, 20.34], [-10.223, -5.993, 20.182], [-6.236, -3.563, 19.61], [-5.291, -10.184, 21.025], [-8.951, -8.235, 21.055], [-4.944, -5.904, 20.556], [-8.861, -3.878, 20.367], [-5.059, -1.676, 20.795], [-2.198, -3.429, 22.801], [-7.35, -0.712, 21.722], [-7.155, -9.573, 22.8], [-2.674, -7.16, 22.891], [-6.844, -4.699, 21.944], [-3.653, -9.511, 23.018], [-7.731, -6.834, 22.986], [-4.223, -5.081, 22.94], [-7.59, -2.606, 23.348], [-3.704, -1.163, 22.925]]}, "structure_relaxed_in_r2scan": {"lattice_angstrom": [[-7.841, 0.0, 0.0], [-3.921, -11.089, 0.0], [0.72, -4.351, 40.815]], "species": ["Ga", "Ga", "Ga", "Ga", "Ga", "Ga", "Ga", "Ga", "Ga", "Ga", "Ga", "Ga", "Ga", "Ga", "Ga", "Ga", "Ga", "Ga", "Ga", "Si", "Si", "Ge", "Si", "Ge", "Si", "Ge", "Ge", "Ge", "Ge", "Ge", "Ge", "Si", "Si", "Si", "Si", "Si", "Si", "Si", "Si", "Ge", "Ge", "Ge", "Ge", "Si", "Si", "Si", "Si", "Ge", "Ge", "Ge", "Ge", "Si", "Si", "Si", "Si", "Ge", "Ge", "Ge", "Ge", "Si", "Si", "Si", "Si", "Ge", "Ge", "Ge", "Ge", "Si", "Si", "Si", "Si", "Ge", "Ge", "Ge", "Ge", "Si", "Si", "Si", "Si", "Ge", "Ge", "Ge", "Ge", "Si", "Si", "Si", "Si", "Ge", "Ge", "Ge", "Ge", "Si", "Si", "Si", "Si", "Ge", "Ge", "Ge", "Ge", "Ge", "Ge", "Ge", "Ge", "Si", "Si", "Si", "Si", "Si", "Si", "Si", "Ge", "Ge", "Si", "Ge", "Ge", "Ge", "Ge", "Ge", "Ge", "Si", "Si", "Si", "Si", "Ga", "Ga", "Ga", "Ga", "Ga", "Ga", "Ga", "Ga", "Ga", "Ga", "Ga", "Ga", "Ga", "Ga", "Ga", "Ga", "Ga", "Ga", "Ga", "Ga", "Ga", "Ga", "Ga", "Ga", "Ga", "Ga", "Ga", "Ga", "Ga", "Ga", "Ga", "Ga", "Ga", "Ga", "Ga", "Ga", "Ga", "Ga", "Ga", "Ga", "Ga", "Ga", "Ga", "Ga", "Ga", "Ga", "Ga", "Ga", "Ga"], "cartesian_positions_angstrom": [[-9.908, -9.852, -16.711], [-9.786, -5.258, -16.197], [-6.091, -3.231, -16.908], [-1.779, 0.022, -15.71], [-6.471, -8.17, -15.936], [-3.933, -7.108, -16.024], [-6.065, -5.591, -15.665], [-3.167, -2.173, -15.493], [-5.776, -1.028, -15.216], [-9.206, -7.725, -15.388], [-8.182, -2.233, -15.226], [-9.66, -9.665, -13.834], [-1.944, -3.853, -13.901], [-3.916, -5.554, -13.901], [-5.811, -3.62, -14.06], [-3.818, -0.216, -13.787], [-7.844, 0.021, -13.824], [-6.036, -9.424, -13.802], [-8.038, -5.834, -14.054], [-9.769, -8.334, -11.786], [-5.877, -8.25, -11.745], [-3.881, -6.915, -11.826], [-5.881, -2.73, -11.781], [-7.857, -1.356, -11.75], [-1.914, -2.819, -11.711], [-7.85, -6.887, -11.793], [-3.859, -1.449, -11.689], [-5.872, -9.683, -9.808], [-9.792, -9.702, -9.812], [-1.944, -4.191, -9.772], [-5.874, -4.177, -9.846], [-3.908, -5.562, -9.832], [-3.903, 0.011, -9.796], [-7.836, 0.018, -9.794], [-7.833, -5.555, -9.804], [-5.873, -2.772, -7.875], [-9.796, -8.316, -7.85], [-1.957, -2.77, -7.837], [-5.873, -8.319, -7.837], [-3.917, -6.931, -7.853], [-3.915, -1.381, -7.842], [-7.837, -1.385, -7.846], [-7.83, -6.939, -7.843], [-7.835, -5.544, -5.886], [-3.917, -5.544, -5.888], [-3.919, -0.0, -5.879], [0.007, -0.003, -5.881], [-9.798, -9.701, -5.885], [-5.875, -9.708, -5.88], [-5.876, -4.153, -5.897], [-1.956, -4.159, -5.88], [-5.881, -2.772, -3.921], [-1.96, -2.772, -3.921], [-5.881, -8.317, -3.921], [-9.802, -8.317, -3.921], [-7.841, -6.931, -3.921], [-3.921, -6.931, -3.921], [-3.921, -1.386, -3.921], [-7.841, -1.386, -3.921], [-3.921, 0.0, -1.96], [0.0, 0.0, -1.96], [-3.921, -5.545, -1.96], [-7.841, -5.545, -1.96], [-5.881, -4.158, -1.96], [-1.96, -4.158, -1.96], [-5.881, -9.703, -1.96], [-9.802, -9.703, -1.96], [-5.881, -8.317, 0.0], [-9.802, -8.317, 0.0], [-1.96, -2.772, 0.0], [-5.881, -2.772, 0.0], [-3.921, -1.386, 0.0], [-7.841, -1.386, 0.0], [-3.921, -6.931, 0.0], [-7.841, -6.931, 0.0], [-3.921, -5.545, 1.96], [-7.841, -5.545, 1.96], [0.0, 0.0, 1.96], [-3.921, 0.0, 1.96], [-5.881, -9.703, 1.96], [-9.802, -9.703, 1.96], [-1.96, -4.158, 1.96], [-5.881, -4.158, 1.96], [-1.96, -2.772, 3.921], [-5.881, -2.772, 3.921], [-9.802, -8.317, 3.921], [-5.881, -8.317, 3.921], [-3.921, -6.931, 3.921], [-7.841, -6.931, 3.921], [-7.841, -1.386, 3.921], [-3.921, -1.386, 3.921], [-0.008, 0.007, 5.874], [-3.923, -0.006, 5.894], [-7.85, -5.54, 5.891], [-3.923, -5.544, 5.882], [-1.967, -4.147, 5.901], [-5.884, -4.158, 5.878], [-9.802, -9.703, 5.887], [-5.892, -9.699, 5.879], [-7.846, -1.382, 7.822], [-3.93, -1.377, 7.876], [-7.859, -6.916, 7.866], [-3.928, -6.938, 7.838], [-9.807, -8.315, 7.853], [-1.965, -2.77, 7.884], [-5.902, -8.309, 7.839], [-5.889, -2.766, 7.83], [-7.847, 0.016, 9.764], [-3.959, 0.001, 9.861], [-7.845, -5.543, 9.852], [-9.823, -9.675, 9.831], [-5.895, -9.721, 9.774], [-3.936, -5.522, 9.775], [-1.972, -4.147, 9.874], [-5.896, -4.163, 9.77], [-7.867, -1.388, 11.671], [-4.021, -1.386, 11.837], [-7.797, -6.961, 11.803], [-3.942, -6.87, 11.741], [-2.011, -2.726, 11.834], [-9.823, -8.246, 11.784], [-5.839, -8.358, 11.743], [-5.961, -2.819, 11.738], [-11.442, -11.344, 13.82], [-4.144, 0.012, 13.92], [-5.83, -9.749, 13.725], [-2.119, -3.485, 14.136], [-9.837, -9.32, 13.926], [-7.522, -6.328, 14.215], [-3.901, -5.45, 13.801], [-6.168, -4.131, 13.757], [-1.886, -1.012, 15.0], [-6.577, -1.987, 15.435], [-9.952, -6.8, 15.204], [-4.271, -3.66, 15.644], [-6.423, -8.145, 15.645], [-3.971, -9.258, 15.678], [-8.106, -4.235, 15.593], [-4.182, -1.17, 16.296], [-4.712, -6.301, 16.181], [-8.98, -9.0, 16.432], [-1.249, -0.35, 17.37], [-2.52, -2.734, 18.257], [-6.341, -0.017, 17.448], [-6.766, -9.261, 17.961], [-2.878, -7.262, 17.795], [-6.895, -5.434, 17.54], [-4.138, -9.296, 18.717], [-8.283, -7.142, 18.752], [-4.106, -4.75, 18.202], [-7.764, -2.7, 17.758], [-3.765, -0.413, 18.776], [-2.105, -1.552, 20.717], [-9.864, -10.371, 19.998], [-6.3, -7.963, 20.317], [-10.198, -6.034, 20.198], [-6.127, -3.611, 19.598], [-5.285, -10.204, 21.06], [-8.886, -8.306, 21.089], [-4.912, -5.91, 20.563], [-8.85, -3.882, 20.34], [-5.043, -1.665, 20.786], [-2.272, -3.434, 22.822], [-7.32, -0.726, 21.72], [-7.093, -9.515, 22.815], [-2.599, -7.222, 22.868], [-6.866, -4.674, 21.935], [-3.637, -9.521, 23.011], [-7.74, -6.788, 23.011], [-4.24, -5.199, 23.002], [-7.63, -2.572, 23.402], [-3.648, -1.102, 22.937]]}}, {"contact_face": "(001)", "contact_strains_percent": [3.2, -0.7], "area_angstrom2": 87.0, "formula": "Ga69Ge53Si52", "electron_barrier_eV": 0.84, "hole_barrier_eV": 0.19, "interface_energy_J_per_m2": 0.82, "k_mesh": [4, 2, 1], "largest_force_eV_per_angstrom": 0.069, "relaxation_settled": true, "thickest_mixed_layer_angstrom": 0.0, "contact_atoms": 69, "contact_atoms_over_3.6_angstrom_from_the_semiconductors": 51, "structure_from_the_learned_potential": {"lattice_angstrom": [[-7.841, 0.0, 0.0], [-3.921, -11.089, 0.0], [-0.826, 2.995, 41.497]], "species": ["Ga", "Ga", "Ga", "Ga", "Ga", "Ga", "Ga", "Ga", "Ga", "Ga", "Ga", "Ga", "Ga", "Ga", "Ga", "Ga", "Ga", "Ga", "Ga", "Ge", "Si", "Si", "Ge", "Si", "Ge", "Ge", "Si", "Ge", "Si", "Ge", "Ge", "Si", "Si", "Si", "Ge", "Si", "Si", "Si", "Si", "Ge", "Ge", "Ge", "Ge", "Si", "Si", "Si", "Si", "Ge", "Ge", "Ge", "Ge", "Si", "Si", "Si", "Si", "Ge", "Ge", "Ge", "Ge", "Si", "Si", "Si", "Si", "Ge", "Ge", "Ge", "Ge", "Si", "Si", "Si", "Si", "Ge", "Ge", "Ge", "Ge", "Si", "Si", "Si", "Si", "Ge", "Ge", "Ge", "Ge", "Si", "Si", "Si", "Si", "Ge", "Ge", "Ge", "Ge", "Si", "Si", "Si", "Si", "Ge", "Ge", "Ge", "Ge", "Ge", "Ge", "Ge", "Si", "Ge", "Si", "Si", "Si", "Si", "Ge", "Ge", "Si", "Si", "Ge", "Si", "Ge", "Ge", "Si", "Si", "Ge", "Ge", "Ge", "Si", "Si", "Ga", "Ga", "Ga", "Ge", "Ga", "Ga", "Ga", "Ga", "Ga", "Ga", "Ga", "Ga", "Ga", "Ga", "Ga", "Ga", "Ga", "Ga", "Ga", "Ga", "Ga", "Ga", "Ga", "Ga", "Ga", "Ga", "Ga", "Ga", "Ga", "Ga", "Ga", "Ga", "Ga", "Ga", "Ga", "Ga", "Ga", "Ga", "Ga", "Ga", "Ga", "Ga", "Ga", "Ga", "Ga", "Ga", "Ga", "Ga", "Ga", "Ga", "Ga"], "cartesian_positions_angstrom": [[-3.217, -5.705, -16.746], [-7.45, -9.051, -15.849], [-9.136, -3.588, -16.373], [-6.372, -2.701, -16.051], [-3.786, -9.388, -15.924], [-9.566, -7.71, -15.506], [-1.66, -0.798, -15.656], [-3.726, -2.382, -15.497], [-6.999, -5.081, -15.422], [-5.891, -0.278, -15.704], [-5.469, -7.206, -15.592], [-7.867, -0.163, -13.882], [-8.737, -5.936, -13.894], [-5.204, -3.87, -13.878], [-5.711, -9.365, -13.919], [-3.748, -6.002, -14.034], [-3.758, -0.099, -14.023], [-2.333, -3.84, -13.872], [-9.785, -9.58, -13.748], [-7.791, -1.428, -11.791], [-5.779, -2.738, -11.826], [-5.929, -8.27, -11.79], [-7.923, -6.93, -11.773], [-1.971, -2.71, -11.777], [-3.878, -1.26, -11.778], [-3.912, -7.001, -11.766], [-9.807, -8.401, -11.653], [-5.853, -4.149, -9.865], [-7.852, -0.026, -9.824], [-5.873, -9.684, -9.832], [-1.96, -4.138, -9.839], [-7.841, -5.515, -9.846], [-3.902, -5.545, -9.852], [-3.902, 0.026, -9.778], [-9.811, -9.756, -9.713], [-5.88, -2.785, -7.873], [-5.866, -8.304, -7.862], [-1.963, -2.785, -7.852], [-9.795, -8.298, -7.82], [-7.845, -1.399, -7.851], [-7.826, -6.91, -7.871], [-3.91, -6.908, -7.86], [-3.917, -1.397, -7.845], [-7.835, -5.546, -5.889], [-3.923, -5.54, -5.887], [-3.915, -0.002, -5.888], [-0.002, -0.001, -5.89], [-9.796, -9.706, -5.877], [-5.877, -9.697, -5.894], [-5.88, -4.153, -5.891], [-1.956, -4.162, -5.884], [-5.881, -2.772, -3.921], [-1.96, -2.772, -3.921], [-5.881, -8.317, -3.921], [-9.802, -8.317, -3.921], [-7.841, -6.931, -3.921], [-3.921, -6.931, -3.921], [-3.921, -1.386, -3.921], [-7.841, -1.386, -3.921], [-3.921, 0.0, -1.96], [0.0, 0.0, -1.96], [-3.921, -5.545, -1.96], [-7.841, -5.545, -1.96], [-5.881, -4.158, -1.96], [-1.96, -4.158, -1.96], [-5.881, -9.703, -1.96], [-9.802, -9.703, -1.96], [-5.881, -8.317, 0.0], [-9.802, -8.317, 0.0], [-1.96, -2.772, 0.0], [-5.881, -2.772, 0.0], [-3.921, -1.386, 0.0], [-7.841, -1.386, 0.0], [-3.921, -6.931, 0.0], [-7.841, -6.931, 0.0], [-3.921, -5.545, 1.96], [-7.841, -5.545, 1.96], [0.0, 0.0, 1.96], [-3.921, 0.0, 1.96], [-5.881, -9.703, 1.96], [-9.802, -9.703, 1.96], [-1.96, -4.158, 1.96], [-5.881, -4.158, 1.96], [-1.96, -2.772, 3.921], [-5.881, -2.772, 3.921], [-9.802, -8.317, 3.921], [-5.881, -8.317, 3.921], [-3.921, -6.931, 3.921], [-7.841, -6.931, 3.921], [-7.841, -1.386, 3.921], [-3.921, -1.386, 3.921], [0.0, 0.002, 5.888], [-3.927, -0.008, 5.892], [-7.847, -5.547, 5.893], [-3.922, -5.539, 5.873], [-1.961, -4.155, 5.886], [-5.885, -4.156, 5.892], [-9.8, -9.7, 5.893], [-5.885, -9.71, 5.88], [-3.917, -6.94, 7.817], [-7.834, -6.932, 7.862], [-7.847, -1.374, 7.862], [-1.956, -2.771, 7.852], [-3.921, -1.386, 7.872], [-5.893, -2.769, 7.859], [-5.878, -8.323, 7.835], [-9.798, -8.332, 7.876], [-3.924, -5.534, 9.749], [-1.958, -4.186, 9.794], [-5.875, -4.153, 9.826], [-7.858, -0.01, 9.848], [-7.842, -5.57, 9.848], [-5.885, -9.694, 9.804], [-3.919, 0.014, 9.835], [-9.818, -9.722, 9.858], [-7.847, -1.442, 11.776], [-5.822, -2.713, 11.768], [-1.964, -2.822, 11.766], [-3.931, -6.905, 11.673], [-7.906, -6.972, 11.821], [-3.835, -1.34, 11.811], [-5.888, -8.283, 11.744], [-9.878, -8.34, 11.822], [-2.061, -3.94, 13.898], [-4.011, -5.696, 13.8], [-7.86, -5.56, 13.831], [-5.882, -4.098, 13.696], [-7.805, -0.558, 14.083], [-5.447, -9.539, 13.754], [-10.588, -9.339, 13.919], [-3.489, -0.278, 14.077], [-7.88, -2.931, 15.236], [-1.64, -0.339, 16.177], [-4.449, -7.7, 15.388], [-5.576, 0.008, 15.489], [-3.051, -2.439, 15.811], [-5.592, -5.847, 16.865], [-7.857, -6.757, 15.988], [-5.363, -3.438, 16.049], [-2.375, -5.635, 15.901], [-7.027, -9.164, 15.761], [-9.81, -8.454, 16.216], [-3.734, -11.435, 17.932], [-7.29, -3.092, 17.876], [-3.28, -4.654, 18.178], [-7.419, -6.632, 18.626], [-11.722, -7.711, 17.998], [-7.386, -10.377, 18.024], [-5.168, -1.323, 17.668], [-5.667, -4.63, 19.269], [-9.779, -6.567, 19.38], [-5.874, -8.569, 19.262], [-9.802, -9.601, 18.54], [-1.883, -2.343, 18.235], [-9.535, -4.368, 21.0], [-5.691, -6.5, 21.268], [-9.517, -8.735, 21.01], [-5.684, -11.117, 19.947], [-5.623, -2.063, 20.26], [-7.05, -4.009, 21.452], [-3.192, -6.584, 21.638], [-7.083, -8.805, 21.548], [-11.01, -11.063, 20.592], [-3.109, -2.261, 20.574], [-2.906, -4.732, 23.434], [-6.884, -7.246, 23.7], [-10.935, -9.791, 22.918], [-7.008, -11.396, 22.343], [-6.871, -2.497, 23.629], [-5.548, -4.9, 23.468], [-9.589, -7.418, 23.654], [-5.506, -9.591, 23.496], [-9.128, -11.585, 23.684], [-1.617, -2.442, 23.094]]}, "structure_relaxed_in_r2scan": {"lattice_angstrom": [[-7.841, 0.0, 0.0], [-3.921, -11.089, 0.0], [-0.791, 2.984, 41.516]], "species": ["Ga", "Ga", "Ga", "Ga", "Ga", "Ga", "Ga", "Ga", "Ga", "Ga", "Ga", "Ga", "Ga", "Ga", "Ga", "Ga", "Ga", "Ga", "Ga", "Ge", "Si", "Si", "Ge", "Si", "Ge", "Ge", "Si", "Ge", "Si", "Ge", "Ge", "Si", "Si", "Si", "Ge", "Si", "Si", "Si", "Si", "Ge", "Ge", "Ge", "Ge", "Si", "Si", "Si", "Si", "Ge", "Ge", "Ge", "Ge", "Si", "Si", "Si", "Si", "Ge", "Ge", "Ge", "Ge", "Si", "Si", "Si", "Si", "Ge", "Ge", "Ge", "Ge", "Si", "Si", "Si", "Si", "Ge", "Ge", "Ge", "Ge", "Si", "Si", "Si", "Si", "Ge", "Ge", "Ge", "Ge", "Si", "Si", "Si", "Si", "Ge", "Ge", "Ge", "Ge", "Si", "Si", "Si", "Si", "Ge", "Ge", "Ge", "Ge", "Ge", "Ge", "Ge", "Si", "Ge", "Si", "Si", "Si", "Si", "Ge", "Ge", "Si", "Si", "Ge", "Si", "Ge", "Ge", "Si", "Si", "Ge", "Ge", "Ge", "Si", "Si", "Ga", "Ga", "Ga", "Ge", "Ga", "Ga", "Ga", "Ga", "Ga", "Ga", "Ga", "Ga", "Ga", "Ga", "Ga", "Ga", "Ga", "Ga", "Ga", "Ga", "Ga", "Ga", "Ga", "Ga", "Ga", "Ga", "Ga", "Ga", "Ga", "Ga", "Ga", "Ga", "Ga", "Ga", "Ga", "Ga", "Ga", "Ga", "Ga", "Ga", "Ga", "Ga", "Ga", "Ga", "Ga", "Ga", "Ga", "Ga", "Ga", "Ga", "Ga"], "cartesian_positions_angstrom": [[-3.259, -5.68, -16.724], [-7.474, -8.998, -15.876], [-9.311, -3.604, -16.452], [-6.362, -2.632, -16.01], [-3.787, -9.322, -15.774], [-9.604, -7.642, -15.454], [-1.692, -0.788, -15.698], [-3.747, -2.367, -15.517], [-7.134, -4.98, -15.514], [-5.846, -0.2, -15.716], [-5.549, -7.131, -15.482], [-7.896, -0.259, -13.938], [-8.679, -5.917, -13.855], [-5.202, -3.926, -13.914], [-5.744, -9.327, -13.904], [-3.687, -6.044, -14.033], [-3.709, -0.094, -14.005], [-2.364, -3.837, -13.87], [-9.791, -9.581, -13.722], [-7.774, -1.437, -11.786], [-5.776, -2.775, -11.836], [-5.916, -8.272, -11.763], [-7.913, -6.929, -11.748], [-1.954, -2.722, -11.777], [-3.877, -1.286, -11.785], [-3.886, -7.007, -11.757], [-9.792, -8.408, -11.617], [-5.848, -4.159, -9.856], [-7.846, -0.034, -9.82], [-5.872, -9.696, -9.823], [-1.95, -4.135, -9.826], [-7.837, -5.522, -9.819], [-3.888, -5.545, -9.844], [-3.903, 0.01, -9.779], [-9.807, -9.77, -9.702], [-5.873, -2.784, -7.872], [-5.862, -8.31, -7.857], [-1.958, -2.791, -7.839], [-9.796, -8.306, -7.815], [-7.846, -1.408, -7.851], [-7.826, -6.922, -7.858], [-3.909, -6.916, -7.86], [-3.908, -1.404, -7.843], [-7.832, -5.549, -5.884], [-3.92, -5.545, -5.886], [-3.915, -0.003, -5.887], [0.004, -0.005, -5.891], [-9.797, -9.704, -5.872], [-5.875, -9.699, -5.89], [-5.877, -4.154, -5.892], [-1.955, -4.169, -5.877], [-5.881, -2.772, -3.921], [-1.96, -2.772, -3.921], [-5.881, -8.317, -3.921], [-9.802, -8.317, -3.921], [-7.841, -6.931, -3.921], [-3.921, -6.931, -3.921], [-3.921, -1.386, -3.921], [-7.841, -1.386, -3.921], [-3.921, 0.0, -1.96], [0.0, 0.0, -1.96], [-3.921, -5.545, -1.96], [-7.841, -5.545, -1.96], [-5.881, -4.158, -1.96], [-1.96, -4.158, -1.96], [-5.881, -9.703, -1.96], [-9.802, -9.703, -1.96], [-5.881, -8.317, 0.0], [-9.802, -8.317, 0.0], [-1.96, -2.772, 0.0], [-5.881, -2.772, 0.0], [-3.921, -1.386, 0.0], [-7.841, -1.386, 0.0], [-3.921, -6.931, 0.0], [-7.841, -6.931, 0.0], [-3.921, -5.545, 1.96], [-7.841, -5.545, 1.96], [0.0, 0.0, 1.96], [-3.921, 0.0, 1.96], [-5.881, -9.703, 1.96], [-9.802, -9.703, 1.96], [-1.96, -4.158, 1.96], [-5.881, -4.158, 1.96], [-1.96, -2.772, 3.921], [-5.881, -2.772, 3.921], [-9.802, -8.317, 3.921], [-5.881, -8.317, 3.921], [-3.921, -6.931, 3.921], [-7.841, -6.931, 3.921], [-7.841, -1.386, 3.921], [-3.921, -1.386, 3.921], [-0.0, 0.002, 5.887], [-3.926, -0.01, 5.893], [-7.846, -5.548, 5.891], [-3.921, -5.541, 5.873], [-1.961, -4.154, 5.884], [-5.887, -4.158, 5.886], [-9.801, -9.7, 5.894], [-5.887, -9.71, 5.877], [-3.925, -6.938, 7.816], [-7.843, -6.932, 7.862], [-7.85, -1.378, 7.857], [-1.96, -2.772, 7.85], [-3.929, -1.394, 7.866], [-5.898, -2.774, 7.853], [-5.884, -8.317, 7.829], [-9.806, -8.322, 7.871], [-3.929, -5.532, 9.747], [-1.965, -4.182, 9.791], [-5.885, -4.16, 9.817], [-7.865, -0.005, 9.837], [-7.851, -5.571, 9.85], [-5.888, -9.685, 9.792], [-3.914, 0.024, 9.815], [-9.819, -9.723, 9.841], [-7.861, -1.451, 11.759], [-5.828, -2.702, 11.738], [-1.992, -2.812, 11.75], [-3.933, -6.909, 11.672], [-7.9, -6.955, 11.839], [-3.86, -1.316, 11.793], [-5.885, -8.289, 11.74], [-9.872, -8.337, 11.806], [-2.115, -3.925, 13.9], [-4.021, -5.728, 13.812], [-7.814, -5.516, 13.848], [-5.823, -4.068, 13.679], [-7.85, -0.573, 14.066], [-5.478, -9.592, 13.73], [-10.605, -9.357, 13.903], [-3.526, -0.3, 14.067], [-7.877, -2.94, 15.216], [-1.616, -0.192, 16.235], [-4.479, -7.761, 15.344], [-5.664, -0.031, 15.508], [-2.987, -2.351, 15.796], [-5.503, -5.827, 16.681], [-7.821, -6.788, 15.972], [-5.334, -3.353, 16.02], [-2.341, -5.644, 15.887], [-7.16, -9.228, 15.66], [-9.819, -8.465, 16.224], [-3.606, -11.372, 17.855], [-7.241, -3.093, 17.882], [-3.298, -4.759, 18.209], [-7.421, -6.575, 18.503], [-11.746, -7.649, 18.0], [-7.461, -10.286, 18.06], [-5.013, -1.359, 17.711], [-5.666, -4.651, 19.267], [-9.73, -6.589, 19.434], [-5.903, -8.532, 19.274], [-9.772, -9.448, 18.65], [-1.836, -2.466, 18.162], [-9.551, -4.323, 21.027], [-5.805, -6.478, 21.273], [-9.546, -8.656, 21.154], [-5.696, -11.138, 19.818], [-5.686, -2.048, 20.274], [-7.059, -4.014, 21.482], [-3.291, -6.486, 21.609], [-7.101, -8.82, 21.571], [-11.004, -10.998, 20.483], [-3.135, -2.302, 20.433], [-2.798, -4.734, 23.485], [-6.917, -7.276, 23.694], [-10.986, -9.884, 22.913], [-6.982, -11.463, 22.222], [-6.691, -2.612, 23.696], [-5.434, -4.992, 23.526], [-9.652, -7.355, 23.632], [-5.544, -9.655, 23.48], [-9.093, -11.54, 23.646], [-1.514, -2.455, 23.127]]}}], "run_times": ["structure search with the learned potential PET-MAD, 2 runs (172 to 174 atoms): 628 to 709 s each on 16 vCPUs (AMD EPYC, Intel Xeon).", "r²SCAN relaxation in our DFT code, 2 runs (172 to 174 atoms): 233 to 319 s each on 16 vCPUs (Intel Xeon).", "r²SCAN single point in our DFT code (172 atoms): 1,161 s on 16 vCPUs (Intel Xeon).", "r²SCAN single point in our DFT code (174 atoms): 170 s on 16 vCPUs (AMD EPYC)."]}